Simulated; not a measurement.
{"formula": "CuMn4O8", "space_group": "C2/m", "property": "magnetocrystalline anisotropy and orbital moments", "method": {"name": "r²SCAN with spin–orbit coupling, in the projected form, by second variation, without the spins' canting", "program": "dft", "known_error": "Our tests hardly cover such a crystal, and so don't give its error. r²SCAN has no unique form for spins that can tilt. On 60 random magnets with small cells, in the DFT code but with older PAW data and coarser k-meshes, the spin–orbit part in its multicollinear form, which we trust less, differed from the projected form's by a median of 21%, and had the other sign for 6."}, "notes": ["These values belong to the calculated collinear order, which may well not be the real one, and another order would have others.", "The anisotropy field is 2K/M, the magnetic hardness is √(K/μ₀M²), and the bound on the energy product is for a coercivity as large as that field.", "The anisotropy is for 0 K, and includes the dipolar energy. We haven't tested the orbital moments against measurements.", "The remaining notes are on the crystal's structure and ground state.", "In our tests on ten oxides and oxychlorides of divalent Cu, the gap in r²SCAN with a U missed measured ones by 0.4 eV on average, and was from 1.0 too narrow to 0.4 too wide.", "r²SCAN+U can choose the wrong magnetic order, or give one to a crystal that really has none.", "Where Cu is beyond divalent, the gap and the moments can be false: r²SCAN with a U gave both to LaCuO₃, whose films are paramagnetic metals (Wang et al., arXiv:2504.07369, 2025)."], "caution": "Some of these results are doubtful; see the notes after them.", "values": {"anisotropy_constant_MJ_per_m3": 1.31, "anisotropy_energy_meV_per_magnetic_atom": 0.25, "easy_axis": "[−0.01 0 1]", "direction_is_clear_of_the_known_error": null, "anisotropy_field_T": 3.3, "magnetic_hardness_parameter": 1.29, "bound_on_the_energy_product_kJ_per_m3": 197, "spin_magnetisation_T": 1.0, "orbital_moments_μB": {"spins along [−0.01 0 1]": {"Cu": 0.037, "Mn1": -0.018, "Mn2": -0.014, "O1": 0.003, "O3": -0.003}, "spins along [1 0 0.94]": {"Cu": 0.064, "Mn1": -0.003, "Mn2": -0.013, "O1": 0.002, "O3": -0.002}}}, "structure": {"cell": {"a": 9.996, "b": 5.669, "c": 7.178, "beta": 131.6}, "sites": [["Cu", "2a", 0, 0, 0], ["Mn", "4h", 0, 0.2493, 0.5], ["Mn", "4i", 0.2638, 0, 0.9918], ["O", "4i", 0.1746, 0, 0.6661], ["O", "4i", 0.3319, 0, 0.3167], ["O", "8j", 0.0847, 0.2282, 0.8884]], "relaxed_in": "r²SCAN+U (U = 3 eV on Cu and 1.7 eV on Mn)", "starting_structure": "a calculated one from the Alexandria database"}, "ground_state": {"method": "r²SCAN+U", "program": "dft", "energy_above_hull_meV_per_atom": 48, "magnetic_order": "ferrimagnetic"}, "notes_on_the_results": {"notes": ["In the calculated order, spins are opposed in all of the Cu–Mn2 pairs at 2.68 Å and in none of the Mn1–Mn1 pairs at 2.83 Å. An element's sites are numbered as they come in the structure. The real crystal's pattern can be another.", "These values may be far off, even in sign, since it is an insulator whose Cu has 5 of one spin's d orbitals, and 4 of the other's, over 80% full.", "Spin–orbit coupling is added to the collinear state by second variation. In r²SCAN the spin moments within atomic spheres are Cu −0.58, Mn1 3.25, Mn2 2.56 μB. This calculation leaves out the U, so its moments and gap differ from the ground state's. The magnetic atoms are taken to be those of Cu, Mn1 and Mn2. Without spin–orbit coupling, and on a rough k-mesh, the gap is about 0.6 eV.", "The easiest direction comes out as [−0.01 0 1]. Spins along [1 0 0.94] cost 0.250 meV per magnetic atom more, and along b, the hardest, 0.250. The barrier between the first two is K = 1.31 MJ/m³. In our tests on insulators semilocal functionals have missed by as much as this K, so which direction is easiest is in some doubt.", "In meV per magnetic atom, the energy along [1 0 0.94] less that along [−0.01 0 1] is made of +0.251 from spin–orbit coupling in second variation and −0.002 from the dipolar fields between the atoms (without a sample's shape). Half the change in each element's spin–orbit energy is Cu +0.013, Mn +0.249, O −0.010. That splits what two elements cause together equally between them, and would add up to the first part if second order were exact.", "Orbital moments are means over a site's atoms, projected on orthogonalised (Löwdin) atomic orbitals, in second variation, and positive where parallel to the atom's spin.", "The dipolar part is summed over the spin density of the run without spin–orbit coupling. It leaves out each atom's field on itself, taking an atom to be all the points that lie nearest to it. With touching spheres as the atoms, it would be +0.008 meV per magnetic atom, in place of −0.002.", "In its projected form, r²SCAN sees the spin density only along the direction that is being tested, so a tilt of the spins away from that direction has no exchange field. Symmetry lets the spins cant when they lie along some of these directions. The projected form leaves out the energy of that canting, which can exceed the whole anisotropy, and reverse its sign. Second variation in the multicollinear form, which includes canting but can also give an ion a false anisotropy, above all one of spin ½, would make the whole energy along [1 0 0.94] less that along [−0.01 0 1] +0.343 meV per magnetic atom, in place of +0.250.", "The finest k-mesh has 800 points, with a smearing of 0.05 eV. The directions are compared by their free energies at that smearing. The PAW data and the cutoff, of 594 eV, are the defaults of the DFT code.", "The remaining notes are on the crystal's structure and ground state.", "Another structure of this formula, one from our own calculations in space group Pmn2_1, lies 44 meV per atom below the crystal."]}, "run_times": {"this_property": ["r²SCAN single point, 2 runs (13 atoms, spin-polarised): 20 s (4×4×4 k-mesh) and 22 s (100 k-points) on 4 vCPUs (Intel Xeon).", "NumPy and SciPy, dipolar sum over the spin density: 10 s on 4 vCPUs (Intel Xeon).", "r²SCAN single point with force-theorem magnetic anisotropy, continued from the converged state, 2 runs (13 atoms, 100 k-points, 800-point k-mesh for the non-self-consistent bands, spin-polarised): 4.0 to 6.2 min each on 4 vCPUs (Intel Xeon).", "Together these used 44 vCPU-minutes."]}}